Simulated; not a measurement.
{"formula": "Ta2Nb5Ga", "space_group": "I4/mmm", "property": "plasma frequency and Fermi velocity", "method": {"name": "r²SCAN", "program": "The DFT code and BoltzTraP2 26.3.1", "known_error": "In our tests on 28 metals, its plasma frequencies missed the measured ones by 13% in the median and were mostly too high, most of all in the magnets Fe and FeSn, at 1.7 and 2.6 times the measured."}, "notes": ["BoltzTraP2 interpolated the bands from 851 irreducible k-points. The sums over the Fermi surface are at 300 K, without spin–orbit coupling. The plasma frequency is Drude's, unscreened. All electrons are taken to have one mean free path λ, which isn't calculated. Correlations that make electrons heavier are left out."], "values": {"plasma_frequency_eV": 4.35, "rms_fermi_velocity_1e5_m_per_s": 3.3, "resistivity_times_mean_free_path_1e-16_ohm_m2": 9.18, "lowest_plasma_frequency_eV": 3.64, "highest_plasma_frequency_eV": 4.67, "resistivity_times_mean_free_path_along_best_axis_1e-16_ohm_m2": 8.17, "resistivity_times_mean_free_path_along_worst_axis_1e-16_ohm_m2": 12.2}, "structure": {"cell": {"a": 4.642, "c": 13.194}, "sites": [["Ta", "4e", 0, 0, 0.2477], ["Nb", "2a", 0, 0, 0], ["Nb", "8g", 0, 0.5, 0.1254], ["Ga", "2b", 0, 0, 0.5]], "relaxed_in": "r²SCAN", "starting_structure": "a calculated one from the Alexandria database"}, "ground_state": {"method": "r²SCAN", "program": "dft", "energy_above_hull_meV_per_atom": 92, "magnetic_order": "none"}, "notes_on_the_results": {"notes": ["The plasma frequency is 4.67 eV in the ab plane and 3.64 along c, with a root mean square of 4.35. On their own k-mesh, these sums have 1.18 states per eV and atom at the Fermi level.", "The resistivity times λ is 8.17 × 10⁻¹⁶ Ω m² in the ab plane and 12.2 along c, with a harmonic mean of 9.18."]}, "run_times": {"this_property": ["r²SCAN single point with band energies, 2 runs (8 atoms, 288 k-points): 21 s (bands at 60 k-points) and 26 s (bands at 153 k-points) on 4 vCPUs (Intel Xeon).", "r²SCAN single point with band energies, 5 runs (8 atoms, 288 k-points): from 6 s (bands at 320 k-points) to 17 s (bands at 851 k-points) on 16 vCPUs, summing to 60 s.", "BoltzTraP2, band interpolation and Boltzmann transport, 4 runs (8 atoms): from 3 s (7 bands, 60 irreducible k-points) to 7 s (8 bands, 851 irreducible k-points) on 4 vCPUs (AMD EPYC), summing to 19 s.", "Together these used 20 vCPU-minutes."]}}